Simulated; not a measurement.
{"formula": "AgO", "space_group": "P2_1/c", "property": "Seebeck coefficient against doping and temperature", "of": {"carriers": "holes"}, "method": {"name": "Boltzmann equation at a constant relaxation time, on HSE06's bands with spin–orbit coupling, as our own script fitted them to its levels and r²SCAN's", "program": "The DFT code and BoltzTraP2 26.3.1", "known_error": "In our tests on 16 doped crystals with gaps under 1 eV in r²SCAN, it missed 66 measured coefficients by 20 μV/K in the median, and nine in ten by under 70."}, "notes": ["BoltzTraP2 interpolated the bands from 626 k-points that symmetry leaves distinct, and misses further points near the edges by about 2 meV.", "Each mass is that of one parabolic band with as many holes and the same conductivity or Seebeck coefficient. Those are of the holes alone, and count the undoped crystal's own among them.", "The values without an axis are for grains of all orientations side by side. In so low a symmetry the axes are the conductivity's principal ones, which are found anew at each doping and temperature.", "While one sign of carrier conducts, the coefficient depends on how the relaxation time changes with energy, and not on its length. The second set of values has scattering in proportion to the density of states, which in doped crystals missed measurements by more, nearly always falling short, and sometimes had the wrong sign.", "Doping only moves the Fermi level in the static crystal's bands, which is crude at 10²¹ per cm³. Phonon drag and polarons are left out, and whether the crystal can be so doped or so heated isn't calculated."], "caution": "Some of these results are doubtful; see the notes after them.", "structure": {"cell": {"a": 5.797, "b": 3.53, "c": 5.535, "beta": 107.13}, "sites": [["Ag", "2a", 0, 0, 0], ["Ag", "2d", 0.5, 0, 0.5], ["O", "4e", 0.2068, 0.1684, 0.7803]], "relaxed_in": "r²SCAN", "starting_structure": "a measured one from the Crystallography Open Database"}, "values": {"net_doping_per_cm3": [1e+18, 1e+19, 1e+20, 1e+21], "seebeck_coefficient_microvolt_per_K": {"300 K": [690, 492, 296, 114], "600 K": [722, 570, 373, 181], "900 K": [-114, 414, 413, 221]}, "seebeck_coefficient_with_scattering_by_density_of_states_microvolt_per_K": {"300 K": [625, 428, 245, 88], "600 K": [599, 522, 327, 140], "900 K": [-375, 140, 365, 180]}, "seebeck_coefficient_by_axis_microvolt_per_K": {"best conducting": {"300 K": [685, 487, 292, 112], "600 K": [732, 568, 371, 182], "900 K": [-326, 360, 418, 228]}, "second": {"300 K": [684, 486, 290, 105], "600 K": [742, 555, 358, 164], "900 K": [83, 528, 396, 202]}, "third": {"300 K": [714, 516, 319, 130], "600 K": [676, 595, 398, 201], "900 K": [276, 375, 428, 233]}}, "conductivity_over_relaxation_time_1e18_per_ohm_m_s": {"300 K": [0.018, 0.18, 1.8, 19], "600 K": [0.019, 0.18, 1.8, 18], "900 K": [0.16, 0.22, 1.8, 17]}, "conductivity_over_relaxation_time_by_axis_1e18_per_ohm_m_s": {"best conducting": {"300 K": [0.022, 0.22, 2.2, 23], "600 K": [0.023, 0.22, 2.2, 22], "900 K": [0.27, 0.28, 2.1, 21]}, "second": {"300 K": [0.021, 0.21, 2.1, 21], "600 K": [0.02, 0.2, 2.0, 19], "900 K": [0.12, 0.2, 1.7, 16]}, "third": {"300 K": [0.01, 0.1, 1.1, 13], "600 K": [0.014, 0.13, 1.3, 14], "900 K": [0.089, 0.2, 1.4, 14]}}, "undoped_seebeck_coefficient_microvolt_per_K": {"600 K": -298, "900 K": -200}, "undoped_seebeck_coefficient_with_scattering_by_density_of_states_microvolt_per_K": {"600 K": -594, "900 K": -414}, "undoped_seebeck_coefficient_by_axis_microvolt_per_K": {"best conducting": {"600 K": -591, "900 K": -384}, "second": {"600 K": -4, "900 K": -7}, "third": {"600 K": 320, "900 K": 191}}, "undoped_conductivity_over_relaxation_time_1e18_per_ohm_m_s": {"600 K": 0.0065, "900 K": 0.17}, "undoped_conductivity_over_relaxation_time_by_axis_1e18_per_ohm_m_s": {"best conducting": {"600 K": 0.011, "900 K": 0.3}, "second": {"600 K": 0.0046, "900 K": 0.12}, "third": {"600 K": 0.0033, "900 K": 0.085}}, "undoped_carriers_of_each_sign_per_cm3": {"600 K": 1.1e+17, "900 K": 3e+18}, "fermi_level_below_the_valence_band_top_eV": {"300 K": [-0.13, -0.07, -0.01, 0.09], "600 K": [-0.32, -0.21, -0.08, 0.06], "900 K": [-0.44, -0.35, -0.18, 0.02]}, "conductivity_mass_in_electron_masses": {"300 K": [1.6, 1.6, 1.6, 1.5], "600 K": [1.5, 1.5, 1.5, 1.5], "900 K": [1.6, 1.6, 1.6, 1.6]}, "seebeck_mass_in_electron_masses": {"300 K": [4.6, 4.6, 4.6, 4.2], "600 K": [4.2, 4.2, 4.2, 4.1], "900 K": [3.9, 3.9, 3.9, 3.8]}, "highest_power_factor_over_relaxation_time_1e10_W_per_m_K2_s": {"300 K": 26, "600 K": 60, "900 K": 85}, "doping_at_that_power_factor_per_cm3": {"300 K": 7e+20, "600 K": 1e+21, "900 K": 1e+21}, "seebeck_coefficient_at_that_power_factor_microvolt_per_K": {"300 K": 144, "600 K": 181, "900 K": 221}, "gap_of_these_bands_eV": 0.84}, "ground_state": {"method": "r²SCAN", "program": "dft", "energy_above_hull_meV_per_atom": 0, "magnetic_order": "none"}, "notes_on_the_results": {"notes": ["The bands are r²SCAN's, corrected by a fit to HSE06's own levels at 59 k-points. Near the edges the fit misses a point that is left out of it by about 8 meV, on average.", "The bands have a gap of 0.84 eV, against a gap of 0.17 eV in r²SCAN with spin–orbit coupling. HSE06 was made self-consistent on a thin k-mesh, which can widen a narrow gap by about 0.05 eV.", "Within 0.3 eV of their top, the valence bands have maxima at the zone-boundary point k = (0.5, 0.5, −0.5) (one valley), at Γ (one valley, 0.02 eV lower) and at the zone-boundary point k = (0.5, 0.5, −0.5) (one valley, 0.04 eV lower). Here k is in the reciprocal axes of the conventional cell. Valleys with a barrier of under 15 meV between them count as one.", "The undoped crystal's own electrons and holes change the coefficient by 10 μV/K or more up to 10¹⁸ per cm³ at 600 K and up to 10¹⁹ at 900 K, and the second set's often at heavier doping and lower temperature too. Those values, of which some even have their sign reversed, hang on the gap, and on giving electrons and holes the same relaxation time.", "The undoped values hang on the gap, and the coefficient above all on the assumption that electrons and holes have the same relaxation time. At 300 K the gap is too wide for the sums to give them.", "The highest power factor is sought among the dopings of 10¹⁷ to 10²¹ per cm³ that give the coefficient the carriers' own sign, and leave the Fermi level within 0.5 eV of the gap. At 600 and 900 K it is still rising at one of those limits.", "The remaining notes are on the crystal's structure and ground state.", "In r²SCAN, a gap as narrow as this crystal's is often half the real one, or less."]}, "run_times": {"this_property": ["r²SCAN+SOC single point with band energies, 9 runs (8 atoms, 160 k-points): from 8 s (bands at 15 k-points) to 20 s (bands at 136 k-points) on 16 vCPUs (AMD EPYC), summing to 2.2 min.", "Gaussian-process model of a hybrid's correction to the bands, 4 runs: 2 s each on 4 vCPUs (AMD EPYC), summing to 8 s.", "HSE06+SOC single point with band energies, 3 runs (8 atoms, 45 k-points, light settings): from 63 s (bands at 13 k-points) to 67 s (bands at 18 k-points) on 16 vCPUs (AMD EPYC), summing to 3.3 min.", "BoltzTraP2, band interpolation and Boltzmann transport (8 atoms, 4 bands, 626 irreducible k-points): 8 s on 4 vCPUs (AMD EPYC).", "BoltzTraP2, band interpolation and search for valleys (8 atoms, 4 bands, 626 irreducible k-points): 6 s on 4 vCPUs (AMD EPYC).", "Together these used 89 vCPU-minutes."]}}